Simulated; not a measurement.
{"formula": "Sr6Fe(CN2)2N3", "space_group": "P2_12_12", "property": "surface energy and band edges", "of": {"face": "(0 1 0)", "termination": "half a plane of N, with C at 0.43 Å, N at 0.83 Å, Sr at 1.21 Å, Sr at 2.05 Å, SrN at 2.83 Å, FeN at 3.66 Å, SrN at 4.49 Å, Sr at 5.27 Å, Sr at 6.11 Å, N at 6.49 Å, C at 6.89 Å, 2 N at 7.34 Å and C at 7.79 Å beneath it as cut"}, "method": {"name": "r²SCAN on a slab, with HSE06 for the band edges that are marked so", "program": "dft", "known_error": "Magnets with a gap are untested, and on ten faces of other crystals ionisation energies were on average 0.8 eV too low in r²SCAN and 0.4 eV off in HSE06, and up to 1.7 and 1.1 too low."}, "notes": ["The slab was started in the crystal's magnetic order, and no other was tried at the face.", "The band edges are the crystal's own, and leave out the face's states in the gap.", "The moments are sizes, for each element's outermost atoms, however deep those lie. Each is within a sphere whose radius is about 0.4 of its atom's shortest bond, so a change in that bond at the face changes the value by that alone.", "The cut leaves half of one plane on each side, and a face that ends in a whole plane can have very different values.", "The cut breaks 26.2 Sr–N (2.70 to 3.15 Å) and 5.2 Sr–C (2.73 Å) bonds per nm², for the two new faces together.", "The slab's atoms weren't shaken in DFT, so any distortion that orders the orbitals at the face may have been missed. In our tests with a U on six faces whose ions have a choice of orbitals, shaking lowered two surface energies, by 12 and 23%.", "The slab is bare and stoichiometric. A learned potential (PET-OMat) chose its cut and starting positions, from which r²SCAN relaxed it, with its middle held. A reconstruction may have been missed.", "The remaining notes are on the crystal's structure and ground state.", "r²SCAN can choose the wrong magnetic order, or give one to a crystal that really has none."], "caution": "Some of these results are doubtful; see the notes after them.", "structure": {"cell": {"a": 9.91, "b": 14.722, "c": 3.851}, "sites": [["Sr", "4c", 0.0712, 0.3903, 0.4457], ["Sr", "4c", 0.099, 0.8333, 0.9858], ["Sr", "4c", 0.244, 0.5572, 0.9459], ["Fe", "2a", 0, 0, 0.5181], ["C", "4c", 0.2266, 0.2195, 0.6794], ["N", "2b", 0, 0.5, 0.9384], ["N", "4c", 0.1333, 0.2484, 0.8591], ["N", "4c", 0.1681, 0.9448, 0.5221], ["N", "4c", 0.1712, 0.6922, 0.4713]], "relaxed_in": "r²SCAN", "starting_structure": "a measured one from the Crystallography Open Database", "slab": {"atoms": 128, "thickness_A": 29.4, "surface_cell": {"a": 3.85, "b": 19.82, "gamma": 90.0}}}, "values": {"surface_energy_J_per_m2": 0.69, "ionisation_energy_eV": 2.79, "electron_affinity_eV": 1.62, "ionisation_energy_hse06_eV": 3.03, "electron_affinity_hse06_eV": 1.35, "gap_at_face_eV": 0.36, "empty_surface_states_below_conduction_bottom_eV": 0.81, "tensile_surface_stress_averaged_over_directions_N_per_m": 0.1, "outer_atoms_move_out_from_slab_middle_A": {"N": -0.6}, "moment_within_spheres_of_topmost_atoms_μB": {"Fe": 2.43}, "their_moment_within_spheres_in_the_crystal_μB": {"Fe": 2.45}}, "ground_state": {"method": "r²SCAN", "program": "dft", "energy_above_hull_meV_per_atom": 0, "magnetic_order": "antiferromagnetic", "kind_of_order_is_decided_in_this_method": false}, "notes_on_the_results": {"notes": ["Relaxing moves N atoms by up to 1.4 Å, so the values are of a face that has rearranged, and may no longer end as it was cut.", "The remaining notes are on the crystal's structure and ground state.", "Without a U, the gap in r²SCAN of a compound with moments on an open d shell can be several times too narrow."]}, "run_times": {"this_property": ["The learned potential PET-OMat, first guess at the structure, which DFT may not use (64 atoms): 21 s on 4 vCPUs (AMD EPYC).", "The learned potential PET-OMat, screening and relaxations of candidate slabs, 5 runs: from 9 s (at most 96 atoms) to 24 min (at most 200 atoms, 8 faces) on 16 vCPUs, summing to 39 min.", "r²SCAN single point, 12 runs (spin-polarised): from 74 s (64 atoms, 5 k-points, cell with vacuum) to 34 min (192 atoms, 6 k-points, cell with vacuum) on 16 vCPUs (AMD EPYC), summing to 1.9 h.", "r²SCAN single point, 6 runs (30 k-points, spin-polarised, cell with vacuum): from 27 min (128 atoms) to 1.9 h (192 atoms) on 32 vCPUs, summing to 7.1 h.", "r²SCAN relaxation in a fixed cell, 5 runs (spin-polarised, cell with vacuum): from 3.0 min (64 atoms, 5 k-points, 8 steps) to 17 min (128 atoms, 5 k-points, 9 steps) on 16 vCPUs (AMD EPYC), summing to 61 min.", "r²SCAN relaxation in a fixed cell, 4 runs (20 k-points, spin-polarised, cell with vacuum): from 19 min (128 atoms, 5 steps) to 91 min (192 atoms, 7 steps) on 32 vCPUs, summing to 3.6 h.", "HSE06 single point with band energies (64 atoms, 6 k-points, bands at 2 k-points, spin-polarised): 2.6 min on 32 vCPUs (AMD EPYC).", "r²SCAN single point with band energies, 2 runs (spin-polarised): 49 s (64 atoms, 10 k-points, bands at 1 k-point) and 22 min (128 atoms, 16 k-points, bands at 16 k-points, cell with vacuum) on 16 vCPUs (AMD EPYC).", "HSE06 single point, 2 runs (128 atoms, 6 k-points, spin-polarised, cell with vacuum): 71 to 90 min each on 32 vCPUs (Intel Xeon).", "HSE06 single point (64 atoms, 5 k-points, spin-polarised, cell with vacuum): 12 min on 16 vCPUs (AMD EPYC).", "Together these used 495 vCPU-hours.", "These runs were for 4 cuts of its faces together."]}}